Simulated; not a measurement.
{"material": "Sb(0001) on BaF₂(111) (fluorite structure)", "family": "metal films on oxides and halides", "design": {"metal": "Sb(0001)", "substrate": "BaF2(111)"}, "interface": "Sb(0001) on BaF₂(111) (fluorite structure)", "metal_structure": "α-arsenic", "model": "A clean film on a clean face, at 0 K. It is strained to a common cell with at least six of its atoms to a layer, and never to a smaller one or a multiple of that, even where the two lattices match, so it usually meets the face at many different sites. The work of adhesion is the work to part them, or twice the metal's surface energy if that is less. The contact angle follows from it by the Young–Dupré equation.", "method": "r²SCAN+rVV10 with PAW, in the DFT code. The learned potential PET-MAD searched for the face's reconstruction and the film's placing, and DFT relaxed the lowest that it found, with the ceramic's lower half held and the film's outer layers rigid. There is no dipole correction. Each material's crystal, the ceramic's surface energy and the metal's were calculated once beforehand, and aren't among this design's timed runs. The crystals are from the DFT code, and a surface energy whose method isn't given above is from the DFT code.", "check_against_measurements": {"summary": "The work of adhesion was compared with published wetting, mostly read at second hand (Harding 1970, Ogino 1973, Li 1992, Gladkikh 2015, and others). Nearly all is of liquid drops, whose works were divided by 0.78, the median ratio of the liquids' measured tensions to the calculated surface energies. On 46 pairs, changes were 0.73 J/m² off, against 0.84 for predicting none, but changes of substrate alone were no better than predicting none, and Fe, Co and Ni on silica came out about 1 J/m² too low. So the least change is supported only for a change of metal. A single contact angle, fitted to all pairs, does better, at 0.60. Pairs that reacted in the laboratory were left out, though some are allowed here, such as Ti on MgO. The angle was not scored, and the height and the barrier are unchecked. Three pairs that were found later, on Y₂O₃ and BaTiO₃, were missed by 0.4 to 0.6 J/m², and leave those figures nearly as they are. Only 16 of the listed crystals were compared, so the rest are unchecked, as are films of Sb, Bi and compounds.", "properties": {"work of adhesion": {"bar": "missed, with an error in a change of 0.73 J/m² where at most 0.45 was allowed, and 73% of signs right where 80% were needed", "least_change_taken_as_resolved": "0.8 J/m²"}}, "failed": {"a work of adhesion's change between two substrates": "an error in a change of 0.68 J/m², against a bar of 0.45 and 0.60 for predicting no change"}}, "work_of_adhesion_J_per_m2": 0.22, "work_to_part_J_per_m2": 0.22, "work_to_part_before_sides_relax_J_per_m2": 0.22, "work_to_part_by_PET_MAD_J_per_m2": 0.11, "given_back_as_sides_relax_J_per_m2": {"film": 0.0, "ceramic": 0.0}, "contact_angle_degrees": 106, "metal_surface_energy_J_per_m2": 0.3, "ceramic_surface_energy_mean_of_both_faces_J_per_m2": 0.43, "first_layer_above_highest_ceramic_atom_angstrom": 2.91, "first_layer_to_nearest_ceramic_atom": {"Sb–F": {"least_angstrom": 3.12, "mean_angstrom": 3.35, "film_atoms": 7, "film_atoms_near_the_least": 6, "near_means_within_angstrom": 0.35}, "Sb–Ba": {"least_angstrom": 3.87, "mean_angstrom": 4.1, "film_atoms": 7, "film_atoms_near_the_least": 5, "near_means_within_angstrom": 0.35}}, "in_the_top_angstrom_of_a_cell_of_the_bare_face": "1 F and 1 Ba", "area_angstrom2": 115.1, "film_principal_strains": [0.0067, 0.0067], "angle_as_laid_between_film_shortest_in_plane_bond_and_face_shortest_repeat_degrees": 21.8, "k_mesh": [3, 3, 1], "electron_barrier_with_HSE06_edges_eV": 4.06, "ceramic_HSE06_gap_on_its_mesh_eV": 8.86, "barrier_range_over_the_middle_atoms_eV": 0.09, "barrier_definition": "The bulk's HSE06 conduction edge, lined up on the electrostatic potential at the slab's middle atoms, less the slab's r²SCAN+rVV10 Fermi level. The range is the span of those atoms' line-ups. That span is between single sites of a thin, relaxed slab, and isn't the mean's error. In 173 test designs the innermost atoms alone moved the mean by at most about 0.25 eV.", "crystals": ["Sb is indexed in R-3m, with a = 4.328 Å, c = 11.344 Å, as DFT relaxed it. It started from the Crystallography Open Database's entry 9009655, which PET-MAD relaxed first."], "structure_relaxed_by_PET_MAD": {"cell_angstrom": [[-2.178, 11.319, 0.0], [-8.714, -7.546, 0.0], [0.0, 0.0, 32.042]], "elements": ["F", "F", "F", "F", "F", "F", "F", "Ba", "Ba", "Ba", "Ba", "Ba", "Ba", "Ba", "F", "F", "F", "F", "F", "F", "F", "F", "F", "F", "F", "F", "F", "F", "Ba", "Ba", "Ba", "Ba", "Ba", "Ba", "Ba", "F", "F", "F", "F", "F", "F", "F", "F", "F", "F", "F", "F", "F", "F", "Ba", "Ba", "Ba", "Ba", "Ba", "Ba", "Ba", "F", "F", "F", "F", "F", "F", "F", "Sb", "Sb", "Sb", "Sb", "Sb", "Sb", "Sb", "Sb", "Sb", "Sb", "Sb", "Sb", "Sb", "Sb", "Sb", "Sb", "Sb", "Sb", "Sb", "Sb", "Sb", "Sb", "Sb", "Sb", "Sb", "Sb", "Sb", "Sb", "Sb", "Sb", "Sb", "Sb", "Sb", "Sb", "Sb", "Sb", "Sb", "Sb", "Sb", "Sb", "Sb", "Sb"], "positions_angstrom": [[-4.351, 2.515, 5.5], [-2.173, 6.288, 5.5], [-8.708, 2.515, 5.5], [-2.173, -1.258, 5.5], [-8.708, -5.031, 5.5], [-6.53, -1.258, 5.5], [-6.53, 6.288, 5.5], [-6.533, 1.257, 6.322], [-4.355, 5.03, 6.322], [-2.176, 8.804, 6.322], [-4.355, -2.516, 6.322], [-2.176, 1.257, 6.322], [-8.712, -2.516, 6.322], [-8.712, 5.03, 6.322], [-8.708, 0.0, 7.232], [-6.529, 3.774, 7.232], [-4.351, 7.547, 7.232], [-6.529, -3.773, 7.232], [-4.351, 0.0, 7.232], [-2.172, 3.774, 7.232], [-10.886, 3.774, 7.232], [-6.534, 1.259, 8.972], [-4.355, 5.032, 8.972], [-2.177, 8.805, 8.972], [-4.355, -2.514, 8.972], [-2.177, 1.259, 8.972], [-8.712, -2.514, 8.972], [-8.712, 5.032, 8.972], [-8.714, 0.0, 9.886], [-6.535, 3.773, 9.886], [-4.357, 7.546, 9.886], [-6.535, -3.773, 9.886], [-4.357, 0.0, 9.886], [-2.178, 3.773, 9.886], [0.0, 0.0, 9.886], [-4.355, 2.514, 10.811], [-2.172, 6.29, 10.814], [-8.711, 2.516, 10.81], [-2.174, -1.254, 10.809], [-8.71, -5.031, 10.807], [-6.532, -1.256, 10.819], [-6.534, 6.292, 10.811], [-8.702, -0.003, 12.563], [-6.539, 3.774, 12.557], [-4.348, 7.553, 12.557], [-6.533, -3.76, 12.561], [-4.359, -0.003, 12.562], [-2.173, 3.77, 12.557], [-10.886, 3.774, 12.557], [-4.36, 2.505, 13.452], [-2.165, 6.288, 13.455], [-8.71, 2.527, 13.459], [-2.164, -1.257, 13.458], [-8.72, -5.033, 13.458], [-6.534, -1.255, 13.468], [-6.541, 6.303, 13.448], [-6.543, 1.26, 14.327], [-4.359, 5.031, 14.245], [-2.156, 8.793, 14.312], [-4.341, -2.497, 14.32], [-2.185, 1.251, 14.311], [-8.702, -2.525, 14.334], [-8.711, 5.051, 14.308], [-19.755, 3.002, 17.339], [-15.664, 4.617, 17.352], [-19.114, 7.298, 17.4], [-11.635, 6.222, 17.421], [-15.053, 8.927, 17.387], [-16.314, 0.266, 17.352], [-14.453, 13.246, 17.41], [-20.66, 5.317, 18.875], [-16.612, 6.93, 18.87], [-17.855, -1.678, 18.89], [-12.558, 8.581, 18.879], [-16.014, 11.261, 18.881], [-17.249, 2.631, 18.807], [-13.21, 4.253, 18.893], [-18.8, 0.655, 21.25], [-14.754, 2.272, 21.25], [-18.178, 4.967, 21.25], [-10.709, 3.889, 21.25], [-14.132, 6.584, 21.25], [-17.555, 9.279, 21.25], [-13.51, 10.896, 21.25], [-19.734, 2.99, 22.761], [-15.688, 4.608, 22.761], [-19.111, 7.303, 22.761], [-11.642, 6.225, 22.761], [-15.066, 8.92, 22.761], [-16.31, 0.295, 22.761], [-14.443, 13.232, 22.761], [-20.667, 5.326, 25.032], [-16.622, 6.943, 25.032], [-17.866, -1.681, 25.032], [-12.576, 8.56, 25.032], [-15.999, 11.256, 25.032], [-17.244, 2.631, 25.032], [-13.198, 4.248, 25.032], [-18.8, 0.655, 26.542], [-14.754, 2.272, 26.542], [-18.178, 4.967, 26.542], [-10.709, 3.889, 26.542], [-14.132, 6.584, 26.542], [-17.555, 9.279, 26.542], [-13.51, 10.896, 26.542]]}, "structure_relaxed_by_DFT": {"cell_angstrom": [[-2.178, 11.319, 0.0], [-8.714, -7.546, 0.0], [0.0, 0.0, 32.042]], "elements": ["F", "F", "F", "F", "F", "F", "F", "Ba", "Ba", "Ba", "Ba", "Ba", "Ba", "Ba", "F", "F", "F", "F", "F", "F", "F", "F", "F", "F", "F", "F", "F", "F", "Ba", "Ba", "Ba", "Ba", "Ba", "Ba", "Ba", "F", "F", "F", "F", "F", "F", "F", "F", "F", "F", "F", "F", "F", "F", "Ba", "Ba", "Ba", "Ba", "Ba", "Ba", "Ba", "F", "F", "F", "F", "F", "F", "F", "Sb", "Sb", "Sb", "Sb", "Sb", "Sb", "Sb", "Sb", "Sb", "Sb", "Sb", "Sb", "Sb", "Sb", "Sb", "Sb", "Sb", "Sb", "Sb", "Sb", "Sb", "Sb", "Sb", "Sb", "Sb", "Sb", "Sb", "Sb", "Sb", "Sb", "Sb", "Sb", "Sb", "Sb", "Sb", "Sb", "Sb", "Sb", "Sb", "Sb", "Sb", "Sb"], "positions_angstrom": [[-4.351, 2.515, 5.5], [-2.173, 6.288, 5.5], [-8.708, 2.515, 5.5], [-2.173, -1.258, 5.5], [-8.708, -5.031, 5.5], [-6.53, -1.258, 5.5], [-6.53, 6.288, 5.5], [-6.533, 1.257, 6.322], [-4.355, 5.03, 6.322], [-2.176, 8.804, 6.322], [-4.355, -2.516, 6.322], [-2.176, 1.257, 6.322], [-8.712, -2.516, 6.322], [-8.712, 5.03, 6.322], [-8.708, 0.0, 7.232], [-6.529, 3.774, 7.232], [-4.351, 7.547, 7.232], [-6.529, -3.773, 7.232], [-4.351, 0.0, 7.232], [-2.172, 3.774, 7.232], [-10.886, 3.774, 7.232], [-6.534, 1.259, 8.972], [-4.355, 5.032, 8.972], [-2.177, 8.805, 8.972], [-4.355, -2.514, 8.972], [-2.177, 1.259, 8.972], [-8.712, -2.514, 8.972], [-8.712, 5.032, 8.972], [-8.714, 0.0, 9.886], [-6.535, 3.773, 9.886], [-4.357, 7.546, 9.886], [-6.535, -3.773, 9.886], [-4.357, 0.0, 9.886], [-2.178, 3.773, 9.886], [0.0, 0.0, 9.886], [-4.358, 2.512, 10.797], [-2.174, 6.289, 10.8], [-8.714, 2.513, 10.795], [-2.178, -1.255, 10.792], [-8.711, -5.031, 10.789], [-6.535, -1.256, 10.811], [-6.537, 6.291, 10.796], [-8.703, -0.007, 12.533], [-6.549, 3.768, 12.529], [-4.35, 7.557, 12.53], [-6.534, -3.756, 12.531], [-4.367, -0.004, 12.532], [-2.173, 3.765, 12.528], [-10.888, 3.772, 12.53], [-4.364, 2.499, 13.427], [-2.164, 6.286, 13.427], [-8.714, 2.516, 13.437], [-2.17, -1.252, 13.431], [-8.715, -5.033, 13.429], [-6.536, -1.255, 13.457], [-6.545, 6.302, 13.421], [-6.558, 1.261, 14.282], [-4.369, 5.025, 14.116], [-2.157, 8.788, 14.242], [-4.332, -2.49, 14.253], [-2.189, 1.252, 14.249], [-8.708, -2.538, 14.27], [-8.717, 5.056, 14.237], [-19.756, 3.015, 17.154], [-15.65, 4.61, 17.162], [-19.106, 7.304, 17.213], [-11.641, 6.222, 17.231], [-15.054, 8.929, 17.223], [-16.324, 0.254, 17.171], [-14.45, 13.242, 17.223], [-20.663, 5.323, 18.702], [-16.612, 6.923, 18.696], [-17.864, -1.685, 18.719], [-12.553, 8.578, 18.707], [-16.018, 11.264, 18.71], [-17.247, 2.632, 18.627], [-13.205, 4.251, 18.72], [-18.798, 0.655, 20.999], [-14.753, 2.272, 20.999], [-18.176, 4.968, 20.999], [-10.707, 3.89, 20.999], [-14.13, 6.585, 20.999], [-17.553, 9.28, 20.999], [-13.508, 10.897, 20.999], [-19.732, 2.991, 22.509], [-15.686, 4.608, 22.509], [-19.109, 7.303, 22.509], [-11.641, 6.225, 22.509], [-15.064, 8.92, 22.509], [-16.309, 0.296, 22.509], [-14.441, 13.232, 22.509], [-20.665, 5.327, 24.78], [-16.62, 6.944, 24.78], [-17.865, -1.68, 24.78], [-12.574, 8.561, 24.78], [-15.997, 11.256, 24.78], [-17.242, 2.632, 24.78], [-13.197, 4.249, 24.78], [-18.798, 0.655, 26.291], [-14.753, 2.272, 26.291], [-18.176, 4.968, 26.291], [-10.707, 3.89, 26.291], [-14.13, 6.585, 26.291], [-17.553, 9.28, 26.291], [-13.508, 10.897, 26.291]]}, "run_times": ["search of a film's placings with PET-MAD (105 atoms): 62 s on 16 vCPUs (AMD EPYC).", "r²SCAN+rVV10 relaxation of a slab, 5 runs (42 to 105 atoms): 38 to 196 s each on 16 vCPUs (AMD EPYC, Intel Xeon).", "r²SCAN+rVV10 relaxation of a joined cell (105 atoms): 362 s on 16 vCPUs (AMD EPYC).", "r²SCAN+rVV10 relaxation of a bare slab, 2 runs (63 atoms): 144 to 155 s each on 16 vCPUs (AMD EPYC, Intel Xeon).", "r²SCAN+rVV10 relaxation of a bare film in the DFT code, 2 runs (42 atoms): 43 to 135 s each on 16 vCPUs (AMD EPYC).", "r²SCAN+rVV10 single point of a crystal (3 atoms): 3 s on 16 vCPUs (AMD EPYC).", "HSE06 single point of a crystal (3 atoms): 5 s on 16 vCPUs (AMD EPYC).", "r²SCAN+rVV10 single point of a joined cell (105 atoms): 117 s on 16 vCPUs (Intel Xeon)."]}